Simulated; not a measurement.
{"formula": "BaCuF4", "space_group": "Cmc2_1", "property": "vacancy", "of": {"defect": "Cu vacancy", "charge": 0}, "method": {"name": "r²SCAN supercell, relaxed in a fixed cell", "program": "dft", "known_error": "In 25 pure metals the vacancy's energy was 0.3 eV from the measured one on average and up to 1.1 eV off, and five vacancies other than O's in compounds with a gap were 0.2 to 1.1 eV too low; no alloy or metallic compound was checked, and of magnetic compounds only two oxides, whose O vacancies were 0.3 and 0.9 eV too high."}, "notes": ["It is in an antiferromagnetic supercell of 96 atoms that repeats every 11.0 Å.", "In the compound the chemical potential of Cu is at most its element's, and wherever it is lower, the vacancy costs less by as much.", "Only the neutral defect was calculated, though in a crystal with a gap a charged one may cost less.", "The remaining notes are on the crystal's structure and ground state.", "r²SCAN can choose the wrong magnetic order, or give one to a crystal that really has none."], "caution": "Some of these results are doubtful; see the notes after them.", "values": {"formation_energy_with_its_atom_put_in_its_element_eV": 2.75, "the_same_with_no_atom_moved_eV": 5.25, "element_as": "fcc Cu (space group Fm-3m)", "change_of_net_moment_muB": 3.0}, "structure": {"cell": {"a": 4.536, "b": 13.861, "c": 5.481}, "sites": [["Ba", "4a", 0, 0.1339, 0], ["Cu", "4a", 0, 0.4057, 0.0227], ["F", "4a", 0, 0.0717, 0.5181], ["F", "4a", 0, 0.3009, 0.2407], ["F", "4a", 0, 0.3238, 0.7494], ["F", "4a", 0, 0.4817, 0.3193]], "relaxed_in": "r²SCAN", "starting_structure": "a measured one from the Crystallography Open Database"}, "ground_state": {"method": "r²SCAN", "program": "dft", "energy_above_hull_meV_per_atom": 0, "magnetic_order": "antiferromagnetic"}, "notes_on_the_results": {"notes": ["Relaxing moves the nearest atoms: 4 F by 0.04 to 0.36 Å outwards. The only distance that shortens by 0.4 Å or more, to under 3.6 Å, is Ba–F, from 2.97 to 2.55 Å.", "The crystal's gap in r²SCAN is 1.20 eV, and the vacancy leaves 2.0 empty states in it, about 0.7 eV above the valence band, and 2.0 holes in the valence band or near it. Further empty levels lie down to about 0.3 eV under the conduction band. Electrons or holes crowd the band of so small a cell, and an estimate of that, 0.08 eV, has been taken off the energy.", "Many real oxides, nitrides and halides trap a hole on one or two anions beside a cation's vacancy, and a functional without exact exchange tends to spread it. So such a vacancy's empty levels may lie much deeper in the gap, and nothing here shows that it is a shallow acceptor.", "A learned potential (PET-OMat) gave DFT its first guess. It also pushed the atoms around this vacancy to look for other minima, and the lowest that it reached in that way led DFT to the same energy as another starting structure. From the undistorted crystal, DFT reached the same energy. Four further starting structures for DFT had a new bond between two of the vacancy's anions. Those gave no clearly lower form.", "The remaining notes are on the crystal's structure and ground state.", "Learned potentials relaxed some other structures of this formula and put them higher, and DFT didn't calculate them, so one may still be lower.", "Without a U, the gap in r²SCAN of a compound with moments on an open d shell can be several times too narrow."]}, "run_times": {"this_property": ["The learned potential PET-OMat, relaxations of a supercell with a vacancy (95 atoms, 1 defect position): 2.5 min on 16 vCPUs (AMD EPYC).", "r²SCAN relaxation in a fixed cell, 8 runs (4 k-points, spin-polarised): from 87 s (96 atoms, 5 steps) to 2.4 min (95 atoms, 11 steps) on 16 vCPUs (AMD EPYC), summing to 15 min.", "r²SCAN single point, 11 runs (spin-polarised): from 13 s (24 atoms, 48 k-points) to 2.3 min (95 atoms, 12 k-points) on 16 vCPUs (AMD EPYC), summing to 12 min.", "r²SCAN single point (24 atoms, 16 k-points, spin-polarised): 20 s on 4 vCPUs (AMD EPYC).", "Together these used 7.9 vCPU-hours.", "Its runs, timed or not, include those on the perfect crystal, but not any shared ones behind its element's energy."]}}